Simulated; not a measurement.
{"formula": "Zr3Sn4Sb2", "space_group": "C2", "property": "Bader charges", "method": {"name": "r²SCAN, with Bader's analysis of the density", "program": "our DFT code", "known_error": "In our tests on over 100 crystals, our DFT code's and VASP's mean charges of an element differed by 0.01 e in the median, and by about 0.3 e at most, in perchlorates, where our DFT code's match a calculation with all the electrons."}, "notes": ["Sites are numbered by element in the order of the structure's list, and are given only where an element's atoms differ by 0.05 e or more.", "A Bader charge is not an oxidation state: in a salt it's usually smaller, and in an alloy it also counts how the atoms share the space.", "Our own script averages the atoms' charges, and gives any maximum of the density on a bond between two like atoms of a non-metal or metalloid to those atoms.", "Electrons between the atoms, as in an electride, count as an atom's unless the density has a maximum there.", "The values leave out spin–orbit coupling."], "structure": {"cell": {"a": 5.56, "b": 9.654, "c": 7.633, "beta": 90.4}, "sites": [["Zr", "2a", 0, 0, 0], ["Zr", "4c", 0.2428, 0.2418, 0.6623], ["Sn", "2a", 0, 0.331, 0], ["Sn", "2a", 0, 0.6678, 0], ["Sn", "4c", 0.2458, 0.9086, 0.6695], ["Sb", "4c", 0.2454, 0.5751, 0.6673]], "relaxed_in": "r²SCAN", "starting_structure": "a calculated one from the Materials Project"}, "values": {"mean_charges_e": {"Zr": 1.28, "Sn": -0.54, "Sb": -0.84}, "charges_of_unlike_sites_e": {"Sn1": -0.62, "Sn2": -0.51, "Sn3": -0.52}, "mean_basin_volumes_Å3": {"Zr": 16.6, "Sn": 25.2, "Sb": 27.2}}, "ground_state": {"method": "r²SCAN", "program": "our DFT code", "energy_above_hull_meV_per_atom": 20, "magnetic_order": "none"}, "run_times": {"this_property": ["Our DFT code, r²SCAN single point with Bader charges (9 atoms, 486 k-points): 19 s on 16 vCPUs (AMD EPYC)."]}}